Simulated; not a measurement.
{"formula": "CaMgSi", "space_group": "Pnma", "property": "the elastic constants, and the bulk, shear and Young's moduli, in a hybrid", "method": {"name": "small strains in a hybrid, starting from the crystal as relaxed in r²SCANh", "program": "dft", "run_in": "r²SCANh", "as_run": ["The DFT code strained the relaxed crystal in r²SCANh. Its stresses aren't corrected for its coarse k-mesh, since r²SCAN's gap is so narrow that a strain may close it."], "in_general": "The crystal is strained slightly along each independent direction, in the hybrid that relaxed it and its own magnetic order. Each cell's atoms are relaxed on a coarse k-mesh, and r²SCAN's change of stress on a fine one corrects for that, except in a magnetic or correlated insulator, or where a strain nearly closes r²SCAN's gap. The moduli are Hill's means at 0 K. The DFT code relaxes the crystal and each strained cell's atoms, and gives the stresses. Our own scripts combine them and fit the constants."}, "caution": "Some of these results are doubtful; see the notes after them.", "structure": {"cell": {"a": 7.468, "b": 4.432, "c": 8.262}, "sites": [["Ca", "4c", 0.0188, 0.25, 0.1815], ["Mg", "4c", 0.1437, 0.25, 0.5641], ["Si", "4c", 0.2714, 0.25, 0.8862]], "relaxed_in": "r²SCANh", "starting_structure": "a measured one from the Crystallography Open Database"}, "values": {"bulk_modulus_in_GPa": 54, "shear_modulus_in_GPa": 45, "Young's_modulus_in_GPa": 105}, "notes_on_the_results": {"notes": ["The DFT code strained the relaxed crystal in r²SCANh. Its stresses aren't corrected for its coarse k-mesh, since r²SCAN's gap is so narrow that a strain may close it.", "Elastic constants in GPa (atoms relaxed under strains of about 1%, x along a and y in the plane of a and b): C₁₁ = 118, C₁₂ = 19.1, C₁₃ = 21.3, C₂₂ = 122, C₂₃ = 37.2, C₃₃ = 93.1, C₄₄ = 53.9, C₅₅ = 42.1, C₆₆ = 45.7.", "A polycrystal, by Hill's mean: bulk modulus 53.9 GPa, shear modulus 44.7 GPa, Young's modulus 105 GPa, Poisson's ratio 0.18."]}, "run_times": {"this_calculation": ["r²SCANh relaxation in a fixed cell for the elastic constants, 7 runs (12 atoms, 45 k-points): from 17 s (2 steps) to 61 s (4 steps) on 16 vCPUs, summing to 4.7 min."]}}